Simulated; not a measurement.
{"property": "XPS core-level shifts at a defect", "host": "rutile SnO₂", "formula": "SnO2", "space_group": "P4_2/mnm", "defect": "Sb on a site of Sn next to a vacancy of Sn", "symbol": "Sb_Sn–v_Sn(-3)", "charge": -3, "series": ["Core-level shifts of Sb in rutile SnO₂", "Core-level shifts of the host's atoms around a guest on a site of Sn next to a vacancy of Sn in rutile SnO₂"], "method": "Every value is calculated by DFT, and not measured, in the plane-wave PAW program VASP 6.6.1. The cell has 120 sites, on a lattice from r²SCAN in our DFT code, with one mean-value k-point, a cutoff of 410 eV and the PAW files O, Sb_d_GW and Sn_d. The start is the lowest state of this charge in an earlier search of many sites, shapes and spins, in r²SCAN and HSE06. Its relaxation is in the meta-GGA r²SCAN, as a closed shell. That state's bonds, charges and core levels are used to choose at most three atoms, within 5.5 Å of the defect. On that structure, r²SCAN, the screened hybrid HSE06 and the GGA PBEsol give each one's binding energy as the difference of two total energies (ΔSCF), without and with a whole core hole. Its electron leaves the cell, the valence electrons relax, and the atoms and the other core electrons are held. The hole has no spin, and there is no spin–orbit coupling. Such an energy holds a constant of the PAW file, so only its shift is given, from a reference in the same supercell. Our own code aligns each cell with the perfect one by its far atoms' core levels, and takes out the potential of a charged defect's images, as Kumagai and Oba's point charges (Phys. Rev. B 89, 195205) in the crystal's calculated static permittivity. Bader charges are from critic2, with the smooth valence density summed in the whole density's basins, so they can differ from all-electron ones. The warm-ups start from neutral atoms' density, which in a charged cell draws a harmless warning from VASP's mixer (BRMIX).", "definitions": "A positive shift is to a higher binding energy. It's that between two peaks of one sample, with one Fermi level, in the limit of few defects. A defect that moves the Fermi level also moves all the peaks together, which isn't counted. A charged defect's own potential is counted, with no screening by free carriers or by a nearby defect of the other sign. The initial-state part is from the Kohn–Sham core level in the ground state, and the screening part is the rest, which is negative where the electrons screen the hole better than at the reference. The final state is the one that an SCF with a closed shell reached, and there are no satellites, widths or intensities. Few atoms lie beside a dilute defect, so a shift doesn't show that its peak could be seen. A small v is a vacancy.", "lab_check": "This method missed its lab check, whose mark was a mean miss of 25%. On 36 shifts of a host's atom with one or two known bonds changed, r²SCAN's mean miss was 0.63 eV, or 56% of the measured shifts' mean size (59% in HSE06 and 52% in PBEsol). Of the 34 that were measured at 0.3 eV or more, it gave 33 the right sign and 1 almost no shift, but it gave the smaller shift of Si–H in silicon the wrong sign. All are lines of O, C, Si, Ge or As, so no metal's line was checked, and none was measured at a lone defect in a bulk crystal. They are of the same bond at a surface, at an interface or in a film, where its strain, screening and charge differ. Our shift was too large in 13 of the 14 where our defect was charged (mostly O–H), and too small in 15 of the 22 where it was neutral. On 6 shifts between two forms of a guest, mostly in heavily doped or implanted samples, r²SCAN's mean miss was 2.55 eV (89%), with every sign right. Most of that miss is from two shifts in SiO₂ between forms of opposite charge, which it made about 2.5 times too large.", "known_error": "In our tests in r²SCAN, a cell about twice as large moved 35 shifts at 16 charged defects by a mean 0.02 eV (1.5% of their mean size) and at most 0.08, and 12 shifts at 6 neutral ones by a mean 0.04 eV (6%) and at most 0.15, at a deep defect in silicon. A cutoff of 600 eV with harder PAW files for the light elements moved 20 shifts by a mean 0.01 eV (0.7%). Like atoms' core levels in the perfect cells differ by up to 0.04 eV, and mostly by under 0.01, so a shift of under 0.1 eV means little. Searching 61 defects again, with three times the random moves, found a lower state at 7 of their 183 stable charges (4%).", "lines": [{"line": "Sb 3d", "atom": "Sb1", "which": "the defect's own Sb", "neighbours_in_r²SCAN": "6 O at 1.89 to 2.07 Å", "Bader_charge_in_r²SCAN_e": 3.06, "against": "the line of Sb_Sn(+1) in the same crystal", "shift_eV": {"r²SCAN": -1.91, "HSE06": -1.92, "PBEsol": -1.82}, "agreement_between_methods": "The three methods agree on the sign. They span 0.10 eV, or 5% of their mean size.", "parts_in_r²SCAN_eV": {"initial_state": -1.94, "screening": 0.03}, "alignment_and_images_included_in_r²SCAN_eV": -1.46, "reference_sites_in_r²SCAN": [{"neighbours": "6 O at 2.00 Å", "Bader_charge_e": 3.05}]}, {"line": "O 1s", "atom": "O3", "which": "the O whose bonds the defect changes most, or one of several such, which is on or near a site of its own, 1.9 Å from the nearest part of the defect", "neighbours_in_r²SCAN": "1 Sb at 1.89 Å and 1 Sn at 1.97 Å", "Bader_charge_in_r²SCAN_e": -1.24, "against": "the line of O in the perfect crystal", "shift_eV": {"r²SCAN": -1.88, "HSE06": -1.9, "PBEsol": -1.8}, "agreement_between_methods": "The three methods agree on the sign. They span 0.10 eV, or 5% of their mean size.", "parts_in_r²SCAN_eV": {"initial_state": -1.99, "screening": 0.11}, "alignment_and_images_included_in_r²SCAN_eV": -1.2, "reference_sites_in_r²SCAN": [{"neighbours": "3 Sn at 2.06 to 2.07 Å", "Bader_charge_e": -1.29}]}, {"line": "O 1s", "atom": "O10", "which": "of the O at and around the defect, the one with the largest initial-state shift, which is on or near a site of its own, 2.2 Å from the nearest part of the defect", "neighbours_in_r²SCAN": "2 Sn at 1.92 to 1.95 Å", "Bader_charge_in_r²SCAN_e": -1.24, "against": "the line of O in the perfect crystal", "shift_eV": {"r²SCAN": -2.62, "HSE06": -2.66, "PBEsol": -2.46}, "agreement_between_methods": "The three methods agree on the sign. They span 0.20 eV, or 8% of their mean size.", "parts_in_r²SCAN_eV": {"initial_state": -2.68, "screening": 0.06}, "alignment_and_images_included_in_r²SCAN_eV": -1.13, "reference_sites_in_r²SCAN": [{"neighbours": "3 Sn at 2.06 to 2.07 Å", "Bader_charge_e": -1.29}]}], "structure_in_r²SCAN": {"shape": "One Sb lies on a 6-fold site of Sn, with 6 O at 1.89 to 2.07 Å. A 6-fold site of Sn is empty, 3.12 Å from the Sb.", "largest_force_eV_per_Å": 0.03, "triplet_above_the_closed_shell_at_this_structure_and_k_point_eV": 2.16, "nearest_and_most_shifted_atoms": {"columns": "atom, x, y and z (Å from the defect's middle), Bader charge (e), and initial-state shift (eV; O 1s, Sb 3d and Sn 3d) from its own site in the perfect crystal, or for one of the defect's own atoms from its reference", "rows": ["Sb1 0.000 0.000 1.561 +3.06 -1.94", "O2 0.953 -0.967 0.248 -1.24 -1.99", "O3 -0.952 0.966 0.246 -1.24 -1.99", "O4 -1.441 -1.422 1.667 -1.30 -0.67", "O5 1.441 1.423 1.667 -1.30 -0.67", "O6 -0.899 0.902 3.199 -1.29 -0.53", "O7 0.899 -0.902 3.199 -1.29 -0.53", "O8 -1.491 -1.484 -1.554 -1.17 -2.31", "O9 1.491 1.484 -1.554 -1.17 -2.32", "O10 0.978 -0.993 -3.285 -1.24 -2.68", "O11 -0.977 0.993 -3.286 -1.24 -2.68", "Sn12 0.000 0.000 -4.645 +2.57 -1.64", "Sn13 0.000 0.000 4.859 +2.55 -0.60", "Sn14 -2.332 -2.325 -3.124 +2.54 -1.13", "Sn15 -2.338 2.349 0.046 +2.57 -0.99", "Sn16 2.333 2.325 -3.124 +2.54 -1.13", "Sn17 2.335 -2.348 -3.165 +2.55 -1.17"]}, "references": {"Sb_Sn(+1)": "One Sb lies on a 6-fold site of Sn, with 6 O at 2.00 Å."}, "primitive_cell_Å": ["0.0000 0.0000 3.2007", "4.7596 0.0000 0.0000", "0.0000 4.7596 0.0000"], "supercell_matrix": [[-2, 2, -1], [2, -1, -2], [-2, -2, 1]], "nearest_image_Å": 12.4}, "run_times": ["r²SCAN relaxation in VASP, with core levels and a triplet's single point, 2 runs (119 to 120 atoms): 605 to 1,189 s each on 16 vCPUs (AMD EPYC).", "r²SCAN relaxation of the perfect cell in VASP, with core levels (120 atoms): 275 s on 16 vCPUs (AMD EPYC).", "r²SCAN single point in VASP, and its Bader charges in critic2, 3 runs (119 to 120 atoms): 169 to 250 s each on 16 vCPUs (AMD EPYC).", "r²SCAN single points without a core hole and with each, in VASP, from a semilocal warm-up, 3 runs (119 to 120 atoms): 372 to 967 s each on 16 vCPUs (AMD EPYC).", "HSE06 single point without a core hole, in VASP, from a semilocal warm-up, 3 runs (119 to 120 atoms): 693 to 1,128 s each on 16 vCPUs (AMD EPYC).", "HSE06 single point with a core hole, in VASP, from a semilocal warm-up, 5 runs (119 to 120 atoms): 815 to 1,237 s each on 16 vCPUs (AMD EPYC, Intel Xeon).", "PBEsol single points without a core hole and with each, in VASP, from a semilocal warm-up, 3 runs (119 to 120 atoms): 276 to 544 s each on 16 vCPUs (AMD EPYC, Intel Xeon).", "PBEsol single point without a core hole, in VASP, from a semilocal warm-up (120 atoms): 95 s on 16 vCPUs (Intel Xeon)."]}